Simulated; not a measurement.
{"formula": "SrZnO2", "space_group": "R-3m", "property": "electric field gradients and quadrupole couplings", "method": {"name": "r²SCAN", "program": "dft", "known_error": "In our tests on 74 crystals, 83 quadrupole couplings of various elements lay typically 10% from the measured ones, and within 25% four times in five, though small ones can be far off."}, "notes": ["The gradients are for atoms at rest. Vzz is the tensor's principal value of largest size. A coupling is the size of eQVzz/h, for the isotope's tabulated quadrupole moment Q (Stone, IAEA, INDC(NDS)-0833, 2021).", "The remaining notes are on the crystal's structure and ground state.", "The gap in r²SCAN is typically 20 to 30% too narrow, by our tests."], "values": {"sites": {"Sr": {"Vzz_1e21_V_per_m2": 4.96, "asymmetry": 0.0, "isotope": "87Sr", "quadrupole_coupling_size_MHz": 36.6, "highest_NQR_line_MHz": 6.1}, "Zn": {"Vzz_1e21_V_per_m2": -21.6, "asymmetry": 0.0, "Vzz_axis": "along c (towards a neighbouring O)", "isotope": "67Zn", "quadrupole_coupling_size_MHz": 63.8, "highest_NQR_line_MHz": 19.2}, "O": {"Vzz_1e21_V_per_m2": 7.44, "asymmetry": 0.0, "isotope": "17O", "quadrupole_coupling_size_MHz": 4.6, "highest_NQR_line_MHz": 1.38}}}, "structure": {"cell": {"a": 3.812, "c": 17.878}, "sites": [["Sr", "3a", 0, 0, 0], ["Zn", "3b", 0, 0, 0.5], ["O", "6c", 0, 0, 0.4026]], "relaxed_in": "r²SCAN", "starting_structure": "a calculated one from the Open Quantum Materials Database"}, "ground_state": {"method": "r²SCAN", "program": "dft", "energy_above_hull_meV_per_atom": 138, "magnetic_order": "none"}, "notes_on_the_results": {"notes": ["The remaining notes are on the crystal's structure and ground state.", "The crystal lies 138 meV per atom above another structure of this formula, a measured one (COD 1540012) in space group Pnma."]}, "run_times": {"this_property": ["r²SCAN single point with electric field gradients (4 atoms, 500 k-points): 5 s on 4 vCPUs (AMD EPYC)."]}}